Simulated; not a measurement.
{"material": "ZrO2 with Ho on 6.25% of the cation sites and compensating vacancies on 1.56% of the O sites, stress-free", "wanted": "its permittivity, stiffness and piezoelectric constants", "series": ["ZrO2 with 2 X on cation sites and 1 anion vacancy, in a cell of 32 formula units, stress-free: the element X changes", "Fluorite oxides with 2 Ho on cation sites and 1 anion vacancy, in a cell of 32 formula units, stress-free: the host changes", "ZrO2 with 2n Ho on cation sites and n anion vacancies, in a cell of 32 formula units, stress-free: the number n changes"], "method": "Plane-wave PAW DFT in our DFT code, at 0 K, in a neutral periodic cell of 32 formula units, Zr30Ho2O63, with a smooth cutoff centred at 570 eV (510 in HSE06). Structures were searched with the learned potential PET-MAD, and relaxed on the forces of r²SCAN+rVV10. The cations are in one fixed quasi-random arrangement. Vacancies and guest anions are on the lowest sites that a search of each stress-free phase found. The search for the tetragonal phase leans against forms in which Hf and Zr lose their eighth bond, so such a form can lie lower. The cell's edges are relaxed and its angles held, but for the monoclinic one. The 4f shell of Ho is held in the core. Values in r²SCAN, PBEsol, LDA and HSE06 are each relaxed again in that functional, on its own lattice. Gaps are between the last filled and the first empty level on four k-points that include Γ, after a search for lower electronic states. Optical permittivities and Born charges are by perturbation theory, on k-points that our DFT code refines. The ions' harmonic response, the stiffness and the Berry phases are by finite differences on the k-point (¼, ¼, ¼), and in HSE06 on those four points.", "definitions": "Permittivities are relative and at fixed strain, stiffnesses are at fixed field, and piezoelectric constants are the proper ones. All are those of one domain, with no part from moving walls, hopping defects or a change of phase. Axes 1, 2 and 3 are x, y and z, which lie along or near each cell's a, b and c. In the polar phase a is the long axis, and c points along the polarisation as counted from the fluorite structure. The tetragonal phase has a cell like the fluorite's, and its fourfold axis is that of its largest shift, which is usually a. d33f is along c, with the plane across it clamped. A mean is a third of the trace. The effective polar frequency is that at which one vibration with all the Born charges' strength would give the ions' part of the permittivity. The shifts are means along axis 3, for a field or a strain along it, and linearity is tested only there. Coordinations are Hoppe's effective ones.", "known_errors": ["Mean errors of r²SCAN+rVV10 against measurements at room temperature, with marks that were set beforehand: monoclinic and polar fluorites' static permittivity, 17% on 4 values (mark 25%); bulk yttria-stabilised zirconia's static permittivity, 21% on 4 values (mark 20%) and 44% on 1 change with doping, which misses; doped tetragonal and cubic films' static permittivity, 41% on 6 values (mark 25%), which misses; yttria-stabilised zirconia's optical permittivity, 9% on 1 value (mark 10%).", "For HfO2 and its alloys alone, the sizes were off by these amounts: static permittivity −31 to +145% (8 values).", "For ZrO2 and its alloys alone, the sizes were off by these amounts: static permittivity −11 to +27% (6 values); optical permittivity +9% (1 value).", "Laboratories differ by up to about half on these permittivities. Stiffnesses, piezoelectric constants, strained films and uncompensated vacancies weren't checked against measurements.", "Against denser k-meshes, in one or two doped cells, the semilocal permittivities, stiffnesses and e33 moved by 0.2% at most, and the shears' e by under 2%, but the one k-point splits tetragonal HfO2's two equal principal values by up to 6%.", "In 16 polar cells VASP, along our DFT code's patterns of shifts, differed on average by 2.9% in the ions' part of ε33, 3.7% in e33 and 0.6% in C33.", "In 3 doped hafnias, the standard deviation between two or three quasi-random arrangements was 0 to 2% in the monoclinic phase's mean static permittivity, 1 to 5% in the polar one's, 18 to 39% in the tetragonal one's and 7 to 43% in e33.", "In 5 doped zirconias, the standard deviation between two or three quasi-random arrangements was 0 to 1% in the monoclinic phase's mean static permittivity, 1 to 10% in the polar one's, 2 to 7% in the tetragonal one's and 3 to 32% in e33."], "phases": {"polar orthorhombic (Pca2₁)": {"mean_static_permittivity": {"r²SCAN+rVV10": 25.3, "r²SCAN": 26.0, "PBEsol": 26.5, "LDA": 25.0, "HSE06": 25.1}, "static_permittivity_11_22_33": {"r²SCAN+rVV10": [21.2, 26.4, 28.2], "r²SCAN": [21.7, 27.4, 29.0], "PBEsol": [22.4, 28.3, 29.0], "LDA": [21.0, 26.3, 27.6], "HSE06": [20.9, 26.3, 27.9]}, "mean_optical_permittivity": {"r²SCAN+rVV10": 4.98, "r²SCAN": 4.96, "PBEsol": 5.43, "LDA": 5.41, "HSE06": 4.61}, "e33_C_per_m2": {"r²SCAN+rVV10": -1.52, "r²SCAN": -1.31, "PBEsol": -1.4, "LDA": -1.63, "HSE06": -1.22}, "e31_C_per_m2": {"r²SCAN+rVV10": -1.26, "r²SCAN": -1.51, "PBEsol": -1.15, "LDA": -0.72, "HSE06": -1.6}, "e32_C_per_m2": {"r²SCAN+rVV10": -1.8, "r²SCAN": -1.76, "PBEsol": -1.66, "LDA": -1.63, "HSE06": -1.65}, "e15_C_per_m2": {"r²SCAN+rVV10": -0.17, "r²SCAN": -0.23, "PBEsol": -0.18, "LDA": -0.08, "HSE06": -0.25}, "e24_C_per_m2": {"r²SCAN+rVV10": 0.71, "r²SCAN": 0.71, "PBEsol": 0.76, "LDA": 0.78, "HSE06": 0.62}, "d33_pm_per_V": {"r²SCAN+rVV10": -2.6, "r²SCAN": -1.7, "PBEsol": -2.4, "LDA": -3.5, "HSE06": -1.4}, "d31_pm_per_V": {"r²SCAN+rVV10": -1.3, "r²SCAN": -2.7, "PBEsol": -1.2, "LDA": 0.8, "HSE06": -3.3}, "d32_pm_per_V": {"r²SCAN+rVV10": -3.5, "r²SCAN": -3.2, "PBEsol": -3.3, "LDA": -3.4, "HSE06": -2.7}, "d15_pm_per_V": {"r²SCAN+rVV10": -2.3, "r²SCAN": -3.2, "PBEsol": -2.5, "LDA": -1.0, "HSE06": -3.6}, "d24_pm_per_V": {"r²SCAN+rVV10": 8.7, "r²SCAN": 8.9, "PBEsol": 9.9, "LDA": 9.6, "HSE06": 7.5}, "d33f_pm_per_V": {"r²SCAN+rVV10": -4.14, "r²SCAN": -3.53, "PBEsol": -3.92, "LDA": -4.41, "HSE06": -3.15}, "C11_C22_C33_GPa": {"r²SCAN+rVV10": [358, 373, 368], "r²SCAN": [338, 373, 372], "PBEsol": [347, 362, 357], "LDA": [381, 381, 370], "HSE06": [334, 387, 386]}, "C23_C13_C12_GPa": {"r²SCAN+rVV10": [124, 112, 145], "r²SCAN": [125, 104, 135], "PBEsol": [124, 113, 143], "LDA": [132, 131, 163], "HSE06": [128, 101, 132]}, "C44_C55_C66_GPa": {"r²SCAN+rVV10": [82, 77, 111], "r²SCAN": [80, 71, 106], "PBEsol": [76, 72, 106], "LDA": [80, 80, 114], "HSE06": [83, 70, 107]}, "Hill_bulk_and_shear_moduli_GPa": {"r²SCAN+rVV10": [207, 100], "r²SCAN": [201, 97], "PBEsol": [203, 95], "LDA": [220, 100], "HSE06": [203, 99]}, "gap_eV": {"r²SCAN+rVV10": 3.72, "r²SCAN": 3.79, "PBEsol": 3.33, "LDA": 3.3, "HSE06": 4.91}, "lattice_constants_A": {"r²SCAN+rVV10": [5.281, 5.076, 5.111], "r²SCAN": [5.296, 5.088, 5.125], "PBEsol": [5.267, 5.066, 5.099], "LDA": [5.221, 5.031, 5.059], "HSE06": [5.28, 5.074, 5.111]}, "what_explains_them_in_r²SCAN+rVV10": {"volume_per_cation_site_A3": 34.25, "density_g_per_cm3": 6.173, "by_element": {"Ho": {"coordination": 6.4, "bond_A": 2.262, "bader_charge_e": 2.2, "mean_born_charge_e": 3.97, "shift_against_O_pm_per_MV_per_cm": 1.26, "shift_against_O_pm_per_percent_of_strain": -1.8}, "Zr": {"coordination": 6.6, "bond_A": 2.144, "bader_charge_e": 2.69, "mean_born_charge_e": 5.34, "shift_against_O_pm_per_MV_per_cm": 0.98, "shift_against_O_pm_per_percent_of_strain": -1.12}, "O": {"coordination": 3.4, "bond_A": 2.148, "bader_charge_e": -1.35, "mean_born_charge_e": -2.67}}, "largest_shear_stress_that_the_held_shape_leaves_GPa": 0.5, "anions'_mean_polar_shift_A": 0.27, "vacancies'_and_guest_anions'_sites": [{"what": "anion vacancy", "bonded_sites": ["Ho", "Zr", "Zr"], "nearest_dopant_A": 2.0}], "effective_polar_frequency_per_cm": 298, "ions'_part_of_the_permittivity_33": {"linear": 23.3, "between fields of ±1 MV/cm": 23.4}, "with_the_ions_clamped": {"e33_C_per_m2": 0.61, "C33_GPa": 416}, "ions'_part_of_e33_C_per_m2": {"linear": -2.13, "between strains of ±0.5%": -2.14}}, "second_code": {"method": "VASP 6.6.1, in r²SCAN+rVV10 at 600 eV on a shifted 2×2×2 k-mesh, from its own forces, stresses and Berry phases at our DFT code's structure, with the ions free only along our DFT code's patterns of shifts", "ions'_part_of_the_permittivity_33": {"our DFT code": 23.32, "VASP": 23.32}, "e33_C_per_m2": {"our DFT code": -1.52, "VASP": -1.53}, "C33_GPa": {"our DFT code": 368, "VASP": 368}}}, "tetragonal (P4₂/nmc)": {"mean_static_permittivity": {"r²SCAN+rVV10": 41.0, "r²SCAN": 46.8, "PBEsol": 43.5, "LDA": 35.8, "HSE06": 43.7}, "static_permittivity's_principal_values": {"r²SCAN+rVV10": [20.8, 50.7, 51.6], "r²SCAN": [20.6, 58.2, 61.6], "PBEsol": [22.5, 53.0, 54.9], "LDA": [23.4, 40.4, 43.6], "HSE06": [20.9, 54.0, 56.3]}, "mean_optical_permittivity": {"r²SCAN+rVV10": 5.05, "r²SCAN": 5.02, "PBEsol": 5.51, "LDA": 5.52, "HSE06": 4.68}, "Hill_bulk_and_shear_moduli_GPa": {"r²SCAN+rVV10": [194, 78]}, "gap_eV": {"r²SCAN+rVV10": 4.51, "r²SCAN": 4.54, "PBEsol": 3.94, "LDA": 3.89, "HSE06": 5.68}, "lattice_constants_A": {"r²SCAN+rVV10": [5.182, 5.097, 5.103], "r²SCAN": [5.207, 5.109, 5.114], "PBEsol": [5.159, 5.084, 5.091], "LDA": [5.096, 5.045, 5.053], "HSE06": [5.182, 5.092, 5.098]}, "share_of_Hf_and_Zr_with_eight_bonds_of_those_that_vacancies_allow": {"r²SCAN+rVV10": 0.99, "r²SCAN": 0.99, "PBEsol": 0.99, "LDA": 0.99, "HSE06": 0.99}, "what_explains_them_in_r²SCAN+rVV10": {"volume_per_cation_site_A3": 33.7, "density_g_per_cm3": 6.274, "by_element": {"Ho": {"coordination": 7.7, "bond_A": 2.316, "bader_charge_e": 2.22, "mean_born_charge_e": 4.01, "shift_against_O_pm_per_MV_per_cm": 1.53}, "Zr": {"coordination": 6.8, "bond_A": 2.159, "bader_charge_e": 2.7, "mean_born_charge_e": 5.43, "shift_against_O_pm_per_MV_per_cm": 1.82}, "O": {"coordination": 3.4, "bond_A": 2.167, "bader_charge_e": -1.35, "mean_born_charge_e": -2.71}}, "largest_shear_stress_that_the_held_shape_leaves_GPa": 0.4, "anions'_mean_tetragonal_shift_along_a_b_c_A": [0.22, 0.0, 0.05], "vacancies'_and_guest_anions'_sites": [{"what": "anion vacancy", "bonded_sites": ["Zr", "Zr", "Zr", "Zr"], "nearest_dopant_A": 4.0}], "effective_polar_frequency_per_cm": 226, "ions'_part_of_the_permittivity_33": {"linear": 45.8, "between fields of ±1 MV/cm": 45.9}}}, "monoclinic (P2₁/c)": {"mean_static_permittivity": {"r²SCAN+rVV10": 19.3, "r²SCAN": 19.7, "PBEsol": 20.2, "LDA": 19.0, "HSE06": 19.0}, "static_permittivity's_principal_values": {"r²SCAN+rVV10": [16.3, 20.0, 21.6], "r²SCAN": [16.7, 20.3, 22.0], "PBEsol": [17.0, 20.8, 22.7], "LDA": [16.0, 19.6, 21.4], "HSE06": [16.4, 19.5, 21.1]}, "mean_optical_permittivity": {"r²SCAN+rVV10": 4.79, "r²SCAN": 4.76, "PBEsol": 5.2, "LDA": 5.19, "HSE06": 4.43}, "Hill_bulk_and_shear_moduli_GPa": {"r²SCAN+rVV10": [181, 87]}, "gap_eV": {"r²SCAN+rVV10": 4.01, "r²SCAN": 4.07, "PBEsol": 3.59, "LDA": 3.54, "HSE06": 5.22}, "lattice_constants_A": {"r²SCAN+rVV10": [5.328, 5.168, 5.227], "r²SCAN": [5.354, 5.187, 5.228], "PBEsol": [5.32, 5.162, 5.215], "LDA": [5.268, 5.12, 5.182], "HSE06": [5.343, 5.181, 5.206]}, "what_explains_them_in_r²SCAN+rVV10": {"angles_deg": [90.0, 90.0, 99.2], "volume_per_cation_site_A3": 35.52, "density_g_per_cm3": 5.952, "by_element": {"Ho": {"coordination": 6.8, "bond_A": 2.272, "bader_charge_e": 2.2, "mean_born_charge_e": 3.91, "shift_against_O_pm_per_MV_per_cm": 0.54}, "Zr": {"coordination": 6.6, "bond_A": 2.138, "bader_charge_e": 2.68, "mean_born_charge_e": 5.27, "shift_against_O_pm_per_MV_per_cm": 0.57}, "O": {"coordination": 3.4, "bond_A": 2.145, "bader_charge_e": -1.35, "mean_born_charge_e": -2.63}}, "largest_shear_stress_that_the_held_shape_leaves_GPa": 0.4, "vacancies'_and_guest_anions'_sites": [{"what": "anion vacancy", "bonded_sites": ["Zr", "Zr", "Zr"], "nearest_dopant_A": 3.6}], "effective_polar_frequency_per_cm": 345, "ions'_part_of_the_permittivity_33": {"linear": 15.1, "between fields of ±1 MV/cm": 15.1}}}}, "changes": {"from": "ZrO2, stress-free", "the polar phase's mean static permittivity": {"r²SCAN+rVV10": 0.3, "r²SCAN": 0.2, "PBEsol": 0.1, "LDA": 0.5, "HSE06": 0.3, "methods_agree_on_the_sign": "too close to tell"}, "the polar phase's e33, in C/m²": {"r²SCAN+rVV10": 0.14, "r²SCAN": 0.17, "PBEsol": 0.16, "LDA": 0.15, "HSE06": 0.19, "methods_agree_on_the_sign": "yes"}, "the polar phase's d33 with its plane clamped, in pm/V": {"r²SCAN+rVV10": 0.29, "r²SCAN": 0.37, "PBEsol": 0.37, "LDA": 0.35, "HSE06": 0.41, "methods_agree_on_the_sign": "yes"}, "the tetragonal phase's mean static permittivity": {"r²SCAN+rVV10": -7.7, "r²SCAN": -10.0, "PBEsol": -8.0, "LDA": -4.4, "HSE06": -8.6, "methods_agree_on_the_sign": "yes"}, "the monoclinic phase's mean static permittivity": {"r²SCAN+rVV10": -0.5, "r²SCAN": -0.4, "PBEsol": -0.4, "LDA": -0.5, "HSE06": -0.2, "methods_agree_on_the_sign": "too close to tell"}}, "r²SCAN+rVV10_structure_of_the_polar_phase": {"cell_A": [[10.562, 0.0, 0.0], [0.0, 10.152, 0.0], [0.0, 0.0, 10.222]], "fractional_positions": {"Ho": "0.9879 0.9950 0.9973; 0.7656 0.4860 0.7417", "Zr": "0.9850 0.9910 0.5018; 0.0168 0.7558 0.7500; 0.0178 0.7581 0.2497; 0.9844 0.4914 0.9998; 0.9858 0.4912 0.4972; 0.0151 0.2580 0.7507; 0.0164 0.2600 0.2500; 0.7647 0.9877 0.7470; 0.7675 0.9947 0.2543; 0.7410 0.7680 0.0175; 0.7363 0.7593 0.4980; 0.7658 0.4916 0.2504; 0.7352 0.2580 0.0015; 0.7349 0.2549 0.4974; 0.4848 0.9922 0.9971; 0.4838 0.9943 0.4967; 0.4976 0.7628 0.7408; 0.5136 0.7583 0.2485; 0.4865 0.4902 0.0039; 0.4877 0.4880 0.5040; 0.5152 0.2556 0.7514; 0.5151 0.2586 0.2499; 0.2598 0.9932 0.7501; 0.2653 0.9923 0.2481; 0.2353 0.7568 0.9998; 0.2332 0.7580 0.4982; 0.2671 0.4886 0.7511; 0.2673 0.4916 0.2526; 0.2333 0.2613 0.0041; 0.2343 0.2573 0.5000", "O": "0.8569 0.8490 0.8726; 0.8841 0.8523 0.6248; 0.8674 0.8569 0.3770; 0.8796 0.8528 0.1325; 0.9298 0.5961 0.8250; 0.8243 0.5931 0.5564; 0.9360 0.5887 0.3138; 0.8130 0.5894 0.0641; 0.8717 0.3459 0.8773; 0.8860 0.3527 0.6208; 0.8649 0.3567 0.3738; 0.8846 0.3606 0.1263; 0.9297 0.0871 0.8020; 0.8123 0.0839 0.5644; 0.9338 0.0925 0.3228; 0.8122 0.0960 0.0796; 0.6142 0.8601 0.8737; 0.6293 0.8896 0.6241; 0.6140 0.8914 0.3748; 0.6334 0.9001 0.1264; 0.5853 0.6438 0.5981; 0.6835 0.6610 0.3201; 0.5728 0.6579 0.0711; 0.6138 0.3906 0.8763; 0.6294 0.3802 0.6189; 0.6164 0.3950 0.3732; 0.6346 0.3925 0.1258; 0.6780 0.1481 0.8277; 0.5669 0.1531 0.5734; 0.6797 0.1590 0.3223; 0.5625 0.1603 0.0703; 0.3610 0.8578 0.8714; 0.3799 0.8594 0.6191; 0.3640 0.8563 0.3709; 0.3883 0.8571 0.1205; 0.4457 0.5923 0.8273; 0.3282 0.5982 0.5793; 0.4353 0.5937 0.3286; 0.3216 0.5931 0.0762; 0.3664 0.3566 0.8755; 0.3847 0.3559 0.6258; 0.3676 0.3576 0.3772; 0.3834 0.3565 0.1271; 0.4329 0.0858 0.8177; 0.3160 0.0920 0.5712; 0.4329 0.0916 0.3206; 0.3180 0.0894 0.0681; 0.1190 0.8854 0.8683; 0.1338 0.8933 0.6215; 0.1153 0.8937 0.3744; 0.1407 0.8877 0.1272; 0.1867 0.6536 0.8218; 0.0721 0.6559 0.5720; 0.1834 0.6572 0.3237; 0.0663 0.6607 0.0689; 0.1175 0.3942 0.8756; 0.1367 0.3938 0.6257; 0.1175 0.3931 0.3750; 0.1359 0.4018 0.1264; 0.1795 0.1566 0.8266; 0.0674 0.1595 0.5695; 0.1849 0.1594 0.3212; 0.0718 0.1712 0.0773"}}, "run_times": ["one phase's search with PET-MAD, and its r²SCAN+rVV10 relaxations in our DFT code, 6 runs (95 atoms): 458 to 2,323 s each on 8 vCPUs (AMD EPYC, Intel Xeon).", "r²SCAN+rVV10 relaxations and responses to fields and strains, for 3 phases, in our DFT code (95 atoms): 7,137 s on 16 vCPUs (Intel Xeon).", "the phases relaxed again in r²SCAN, in our DFT code, with steps from PET-MAD (95 atoms): 247 s on 8 vCPUs (Intel Xeon).", "r²SCAN relaxations and responses to fields and strains, for 3 phases, in our DFT code (95 atoms): 1,948 s on 16 vCPUs (AMD EPYC).", "the phases relaxed again in PBEsol, in our DFT code, with steps from PET-MAD (95 atoms): 104 s on 8 vCPUs (AMD EPYC).", "PBEsol relaxations and responses to fields and strains, for 3 phases, in our DFT code (95 atoms): 1,647 s on 16 vCPUs (Intel Xeon).", "the phases relaxed again in LDA, in our DFT code, with steps from PET-MAD (95 atoms): 188 s on 8 vCPUs (Intel Xeon).", "LDA relaxations and responses to fields and strains, for 3 phases, in our DFT code (95 atoms): 1,070 s on 16 vCPUs (Intel Xeon).", "HSE06 relaxations and responses to fields and strains, for 3 phases, in our DFT code (95 atoms): 369 s on one H100."]}